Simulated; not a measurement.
{"formula": "CdTe", "space_group": "Fm-3m", "property": "Bader charges", "method": {"name": "r²SCAN+rVV10, with Bader's analysis of the density", "program": "our DFT code", "known_error": "In our tests on over 100 crystals, our DFT code's and VASP's mean charges of an element differed by 0.01 e in the median, and by about 0.3 e at most, in perchlorates, where our DFT code's match a calculation with all the electrons."}, "notes": ["A Bader charge is not an oxidation state: in a salt it's usually smaller, and in an alloy it also counts how the atoms share the space.", "Our own script averages the atoms' charges, and gives any maximum of the density on a bond between two like atoms of a non-metal or metalloid to those atoms.", "Electrons between the atoms, as in an electride, count as an atom's unless the density has a maximum there.", "The values leave out spin–orbit coupling."], "values": {"mean_charges_e": {"Cd": 0.68, "Te": -0.68}, "mean_basin_volumes_Å3": {"Cd": 19.9, "Te": 35.3}}, "structure": {"cell": {"a": 6.044}, "sites": [["Cd", "4a", 0, 0, 0], ["Te", "4b", 0.5, 0.5, 0.5]], "relaxed_in": "r²SCAN+rVV10", "starting_structure": "a calculated one from the Materials Project"}, "ground_state": {"method": "r²SCAN+rVV10", "program": "our DFT code", "energy_above_hull_meV_per_atom": 119, "magnetic_order": "none"}, "notes_on_the_results": {"notes": ["The remaining notes are on the crystal's structure and ground state.", "The crystal lies 119 meV per atom above another structure of this formula, a measured one (COD 9008840) in space group F-43m."]}, "run_times": {"this_property": ["Our DFT code, r²SCAN+rVV10 single point with Bader charges (2 atoms, 16×16×16 k-mesh): 9 s on 4 vCPUs (AMD EPYC)."]}}